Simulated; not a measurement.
{"formula": "BaMg2Sb2", "space_group": "P-3m1", "property": "core-level shift in X-ray photoemission", "of": {"line": "Mg 2p", "reference": "magnesium, in space group 194"}, "method": {"name": "r²SCAN without spin–orbit coupling, with a core electron taken out of one atom in a supercell of 45 atoms, and the valence electrons relaxed (ΔSCF). Our own script subtracts the reference crystal's result", "program": "VASP 6.6.1, with our DFT code and pydefect 0.10.1 for a charged supercell's images", "known_error": "In our tests on 31 lines of mostly covalent crystals with a gap and no oxygen or halogen, it missed the measured shifts by 0.3 eV on average, usually too high, and by about 0.9 in diamond, AlN and ZnS, while in ionic oxides most shifts were about 1 eV too high."}, "notes": ["The hole leaves the supercell charged. The screening part includes a correction of +0.21 eV for its periodic images, with the electrons' permittivity of 8.7 to 8.9 that our DFT code gives in r²SCAN.", "Counted from the valence band's top, as the known error's measurements of such crystals are too, a shift tells as much of that top as of the atom's charge. Counted from the Fermi level, as most spectra are, the line would lie higher by up to that top's real distance from the conduction band. The top is r²SCAN's, whose error differs between kinds of state, so a small shift between two crystals with unlike tops may be the functional's.", "If the valence band's top is mainly of the p states of Sb, spin–orbit coupling would raise it, and the shift with it, by tenths of an eV.", "A positive shift is a higher binding energy than the reference's. The initial-state part is from the level's depth in the ground state, and the screening part is positive where the hole is screened less well than in the reference. Satellites, vibrations and surfaces are left out.", "The level's depth is from the crystal's own cell, and the screening part from two runs of the supercell with the same settings, with the hole and without. There the hole's atom is a species of its own, and the others may have softer PAW files.", "The reference was calculated at its measured structure.", "The remaining notes are on the crystal's structure and ground state.", "Without spin–orbit coupling, a narrow gap in r²SCAN+rVV10 of a compound of Sb, Te, Hg or Tl can be too wide as well as too narrow.", "With spin–orbit coupling a gap in r²SCAN+rVV10 is usually too narrow, so it needn't be nearer the real one than the gap without."], "caution": "The crystal's structure or ground state is in some doubt; see the notes after the results.", "values": {"binding_energy_from_the_valence_band_top_eV": 49.93, "binding_energy_shift_eV": 0.43, "initial_state_part_eV": -0.27, "screening_part_eV": 0.69, "counted_from": "the valence band's top", "reference_counted_from": "the Fermi level"}, "structure": {"cell": {"a": 4.773, "c": 8.145}, "sites": [["Ba", "1a", 0, 0, 0], ["Mg", "2d", "1/3", "2/3", 0.3764], ["Sb", "2d", "1/3", "2/3", 0.7316]], "relaxed_in": "r²SCAN+rVV10", "starting_structure": "a measured one from the Crystallography Open Database"}, "ground_state": {"method": "r²SCAN+rVV10", "program": "our DFT code", "energy_above_hull_meV_per_atom": 0, "magnetic_order": "none"}, "notes_on_the_results": {"notes": ["The remaining notes are on the crystal's structure and ground state.", "Learned potentials relaxed some other structures of this formula and put them higher, and DFT didn't calculate them, so one may still be lower."]}, "run_times": {"this_property": ["Our DFT code, r²SCAN DFPT permittivity and Born charges with their ground state (5 atoms, 243 k-points, 1,125-point k-mesh for the density and further k-points of its own for the field's response): 19 s on 16 vCPUs (AMD EPYC).", "pydefect, image-charge correction: 1 s on 4 vCPUs (Intel Xeon).", "Its runs, timed or not, include those on its reference."]}}